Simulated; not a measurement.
{"material": "amorphous In₄₀Al₂₆Sn₂₁Zn₁₃ oxide", "family": "amorphous oxide semiconductors", "design": {"base": "In", "second": "Zn", "second_percent": 13, "third": "Al", "third_percent": 26, "fourth": "Sn", "fourth_percent": 21}, "nominal_atomic_percent": {"Al": 10.24, "In": 15.75, "O": 60.63, "Sn": 8.27, "Zn": 5.12}, "method": "The learned potential PET-MAD-S 1.6 cooled 6 melts of about 100 atoms (starting temperature 3400 to 4300 K) at 75 to 94 K/ps, with its pressure corrected to DFT's, to 45% of their starting temperature, and then to 300 K in a few ps. r²SCAN+rVV10 then relaxed each glass's atoms and volume at 0 K. Springs kept the hot anions from pairing. So fast a quench leaves more disorder than a real glass has, and the composition may really crystallise or unmix. VASP then calculated the cells in r²SCAN+rVV10 at one k-point, without spin. A cell counts as relaxed if no force is over 0.15 eV/Å. A learned potential proposes how the ions follow a strain or a field, and directions in which it slides are pinned. That can leave one cell's modulus a fifth too high. The moduli are Voigt's averages, an upper bound. Neighbours are counted within 1.32 times the cation's usual distance to its three nearest anions, and their means are over the cations. The mean bond length averages each kind of bond's median. The formation energy is from the elements' crystals and molecules, whose runs had their own cutoff and k-meshes, with no correction. The electrons' responses are plain r²SCAN's. ε∞ is from our DFT code, by perturbation theory on a 3×3×3 mesh, with the cells as VASP had relaxed them. The ions' part of κ is VASP's, with Born charges from a finite field at one k-point. The spectrum is VASP's, of independent electrons on a 3×3×3 mesh, with the empty bands raised by HSE06's shift. Tauc's line is fitted where α is 30,000 to 200,000 per cm, and no gap is given where it ends well below the cells' lowest transitions. The index is at 633 nm, from our DFT code's ε∞, with that spectrum's dispersion.", "check_against_measurements": {"summary": "Against measurements on dense films and bulk glasses of oxides and oxynitrides, this method's mean error, and its root-mean-square error in a change, were: density 1% low and 5% (45 cases); Young's modulus 18% low and 21% (29 cases); index 1% high and 3% (34 cases); dielectric constant κ 3% low and 37% (76 cases); Tauc gap 13% low and 23% (31 cases, and 1 with no value). Over amorphous materials of all sorts, they were 1% high and 2% for 50 bond lengths, and 1% high and 13% for 53 coordination numbers. No formation energy or thermal conductivity was compared. Those cases had ε∞ from VASP's finite field at one k-point, so the index and κ with our DFT code's ε∞ haven't been compared with measurements.", "properties": {"density": {"bar": "met", "least_change_taken_as_resolved": "12%"}, "Young's modulus": {"bar": "missed, with an error in a change of 21% (23% among films), against a bar of 11% and 64% for predicting no change", "least_change_taken_as_resolved": "26%"}, "refractive index": {"bar": "missed, with an error in a change of 4.1% among films, against a bar of 3.5% and 19% for predicting no change", "least_change_taken_as_resolved": "7%"}, "dielectric constant κ": {"bar": "missed, with an error in a change of 37% (45% among films), against a bar of 15% and 90% for predicting no change", "least_change_taken_as_resolved": "57%"}, "mean bond length": {"bar": "missed, with an error in a change of 2.7% among films, against a bar of 2% and 22% for predicting no change", "least_change_taken_as_resolved": "4%"}, "mean coordination number": {"bar": "missed, with an error in a change of 13% (15% among films), against a bar of 10% and 69% for predicting no change", "least_change_taken_as_resolved": "17%"}}}, "density_g_per_cm3": {"mean": 5.893, "standard_error": 0.04, "cells": 6}, "youngs_modulus_gpa": {"mean": 116.7, "standard_error": 3.438, "cells": 6}, "refractive_index": {"mean": 2.025, "standard_error": 0.008, "cells": 4}, "static_dielectric_constant": {"mean": 14.053, "standard_error": 0.66, "cells": 4}, "mean_coordination": {"mean": 5.225, "standard_error": 0.047, "cells": 6}, "mean_bond_length_angstrom": {"mean": 2.041, "standard_error": 0.003, "cells": 6}, "formation_energy_ev_per_atom": {"mean": -2.115, "standard_error": 0.005, "cells": 6}, "reuss_lower_bound_on_youngs_modulus_gpa": 103.331, "neighbours": {"Al": {"O": {"number": 4.426, "median_distance_angstrom": 1.794}}, "In": {"O": {"number": 5.779, "median_distance_angstrom": 2.165}}, "O": {"Al": {"number": 0.744, "median_distance_angstrom": 1.794}, "In": {"number": 1.512, "median_distance_angstrom": 2.165}, "Sn": {"number": 0.766, "median_distance_angstrom": 2.056}, "Zn": {"number": 0.375, "median_distance_angstrom": 1.998}}, "Sn": {"O": {"number": 5.673, "median_distance_angstrom": 2.056}}, "Zn": {"O": {"number": 4.387, "median_distance_angstrom": 1.998}}}, "notes_on_the_results": {"remarks": ["HSE06's highest filled and lowest empty levels at Γ, which may be a defect's, lie 2.60, 2.83, 2.68, 2.66 eV apart in the cells. It puts the six levels on each side of the gap 1.15 eV further apart, on average, than r²SCAN does.", "No Tauc gap is given, since the fitted line ends below the cells' lowest transitions.", "The cells' own indices are 2.045, 2.011, 2.015, 2.028, and those cells' mean density is 5.888 g/cm³."]}, "run_times": ["r²SCAN response to a field in our DFT code, 4 runs (99 to 102 atoms): 27 to 32 s each on one H100."]}